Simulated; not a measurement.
{"formula": "Zr2Mn4P3", "space_group": "P-62m", "property": "magnetic moments under pressure", "method": {"name": "r²SCAN, from cells of slightly less and more volume with the shape and atoms relaxed, at 0 K", "program": "dft", "known_error": "In our tests of r²SCAN on three strongly magnetic metals, the net moment's fall with pressure was within 12% of the measured one in two of them, but three times too small in YFe₂, and in 29 crystals whose d ln m/d ln V was 1 or more, another meta-GGA found no magnetic order in half, and typically differed by a factor of two in the rest."}, "notes": ["r²SCAN can give V, Cr or Mn moments that are too large, or that the real metal lacks, and may then make it far too soft. In one test, on ten metals in which a third or more of the atoms were of those elements and had at least 1 μB, three bulk moduli were 24 to 43% below the measured ones, and the rest within 18%.", "The remaining notes are on the crystal's structure and ground state.", "A non-collinear magnetic order, of which none was calculated, may be lower.", "r²SCAN can give a metal moments that are too large, or that the real one lacks, and can choose the wrong order."], "caution": "The crystal's structure or ground state is in some doubt; see the notes after the results.", "values": {"log_moment_slope_with_log_volume": 1.72, "hydrostatic_bulk_modulus_GPa": 150}, "structure": {"cell": {"a": 12.711, "c": 3.582}, "sites": [["Zr", "2c", "1/3", "2/3", 0], ["Zr", "3f", 0.46, 0, 0], ["Zr", "3g", 0.8292, 0, 0.5], ["Mn", "1a", 0, 0, 0], ["Mn", "3g", 0.285, 0, 0.5], ["Mn", "6j", 0.1699, 0.3711, 0], ["Mn", "6k", 0.1267, 0.6625, 0.5], ["P", "3f", 0.1721, 0, 0], ["P", "3f", 0.6676, 0, 0], ["P", "6k", 0.1694, 0.4943, 0.5]], "relaxed_in": "r²SCAN", "starting_structure": "a calculated one from the Materials Project"}, "ground_state": {"method": "r²SCAN", "program": "dft", "energy_above_hull_meV_per_atom": 26, "magnetic_order": "antiferromagnetic"}, "notes_on_the_results": {"notes": ["With 2% less and more volume (steps of 0.02 in ln V), and the shape and atoms relaxed, in the same magnetic order, the pressure changes by +3.12 and −2.88 GPa, which is a bulk modulus of 150 GPa. Each 1% of volume changes a by 0.36% and c by 0.28%.", "The integral of the spin density's size, which is 1.22 μB per atom, changes by −3.55% when squeezed and by +3.35% when stretched, so d ln m/d ln V is 1.72.", "The remaining notes are on the crystal's structure and ground state.", "In its magnetic order, a distortion shifts atoms by up to 0.02 Å, which is averaged out in the structure that is given."]}, "run_times": {"this_property": ["r²SCAN relaxation in a fixed cell, 8 runs (72 atoms, 108 k-points, spin-polarised): from 5.6 min (3 steps) to 8.2 min (4 steps) on 16 vCPUs (AMD EPYC), summing to 55 min."]}}